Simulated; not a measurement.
{"formula": "Ca3MgSn2", "space_group": "Ibam", "property": "refractive index and optical absorption", "method": {"name": "r²SCAN by independent particles, moved to HSE06's gap, without excitons, local fields, phonons or spin–orbit coupling", "program": "dft", "known_error": "In our tests on 54 crystals with direct gaps over 1.2 eV, it missed the refractive index measured below the gap by 3% on average, while Abbe numbers were about a quarter too high, and absorption near the edge was often only half the measured."}, "caution": "Some of these results are doubtful; see the notes after them.", "values": {"refractive_index_at_long_wavelengths": 3.99, "electronic_permittivity": 15.9, "refractive_index_at_589_nm": 4.71, "refractive_index_at_589_nm_by_polarisation": {"along a": 4.74, "along b": 5.58, "along c": 3.7}, "birefringence_at_long_wavelengths": 0.087, "birefringence_at_589_nm": 1.882, "abbe_number": null, "onset_of_direct_absorption_at_1_per_μm_eV": 0.84, "onset_above_band_gap_eV": 0.34, "onset_of_direct_absorption_at_10_per_μm_eV": 1.31, "direct_absorption_at_589_nm_per_μm": 67, "efficiency_of_an_ideal_solar_cell_0.5_μm_thick_by_direct_absorption_percent": 12.0}, "structure": {"cell": {"a": 6.885, "b": 15.825, "c": 6.721}, "sites": [["Ca", "4a", 0, 0, 0.25], ["Ca", "8j", 0.2206, 0.3229, 0], ["Mg", "4b", 0.5, 0, 0.25], ["Sn", "8j", 0.24, 0.6217, 0]], "relaxed_in": "r²SCAN", "starting_structure": "a calculated one from the Alexandria database"}, "ground_state": {"method": "r²SCAN", "program": "dft", "energy_above_hull_meV_per_atom": 74, "magnetic_order": "none"}, "notes_on_the_results": {"notes": ["Every transition is moved up by 0.08 eV, which makes the least direct gap 0.60 eV, as in HSE06. The band gap in HSE06 is 0.50 eV, and without phonons nothing is absorbed between the two.", "The transition across r²SCAN's least direct gap, at Γ, is forbidden or nearly so: its Kane energy 2|p|²/m is under 0.01 eV. The first transition at that point whose mean Kane energy is 1 eV or more lies 0.41 eV higher.", "The polarisations' onsets lie close together: their spread, from where one reaches 1 per μm to where all do, is 0.08 eV.", "Up to 8 eV, the mean ε₂, smoothed by 0.1 eV, has a peak of 29 at 2.1 eV.", "Light of 589 nm lies above the direct gap, so the index there is the real part of a complex one, which we haven't tested and which can change fast with the wavelength. The mean index doesn't rise from 656 nm to 486, where it is 5.83 and 3.18, so it has no Abbe number.", "Sunlight (AM1.5G) offers 66.7 mA/cm² above the band gap of 0.50 eV, of which a film 500 nm thick on a mirror, with no reflection at its front, absorbs 54.3 by direct transitions. With only the radiative loss of a perfect absorber with that gap, a film's efficiency would be 12.0%.", "Spin–orbit coupling, which is left out, narrows the least direct gap by 0.06 eV, and may move the onsets by as much.", "The onsets share the error of HSE06's gap. In our tests on 27 semiconductors to which it gave under 1 eV, HSE06 missed the measured gap by 0.2 eV on average.", "The remaining notes are on the crystal's structure and ground state.", "In r²SCAN, a gap as narrow as this crystal's is often half the real one, or less."]}, "run_times": {"this_property": ["HSE06 single point with band energies (12 atoms, 48 k-points, bands at 5 k-points): 17 s on 16 vCPUs (AMD EPYC).", "r²SCAN single point with independent-particle optics (12 atoms, 96 k-points, 48-point k-mesh for the optics, 163 bands, k·p interpolation between the k-points): 1.7 min on 4 vCPUs (AMD EPYC).", "r²SCAN single point with independent-particle optics (12 atoms, 96 k-points, 1 k-point for the optics, 50 empty bands): 30 s on 4 vCPUs (AMD EPYC).", "Together these used 13 vCPU-minutes."]}}